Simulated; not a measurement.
{"formula": "BaCrSe3", "space_group": "C222_1", "property": "Bader charges", "method": {"name": "r²SCAN+rVV10, with Bader's analysis of the density", "program": "our DFT code", "known_error": "In our tests on over 100 crystals, our DFT code's and VASP's mean charges of an element differed by 0.01 e in the median, and by about 0.3 e at most, in perchlorates, where our DFT code's match a calculation with all the electrons."}, "notes": ["Sites are numbered by element in the order of the structure's list, and are given only where an element's atoms differ by 0.05 e or more.", "A Bader charge is not an oxidation state: in a salt it's usually smaller, and in an alloy it also counts how the atoms share the space.", "Our own script averages the atoms' charges, and gives any maximum of the density on a bond between two like atoms of a non-metal or metalloid to those atoms.", "Electrons between the atoms, as in an electride, count as an atom's unless the density has a maximum there.", "The remaining notes are on the crystal's structure and ground state.", "Without a U, r²SCAN+rVV10 can turn an insulating sulfide or selenide with moments into a metal, as r²SCAN did GaV₄S₈ in our tests, though most such metals had no gap in HSE06 either.", "r²SCAN+rVV10 can give a metal moments that are too large, or that the real one lacks, and can choose the wrong order."], "values": {"mean_charges_e": {"Ba": 1.5, "Cr": 1.21, "Se": -0.9}, "charges_of_unlike_sites_e": {"Se1": -1.0, "Se2": -0.86}, "mean_basin_volumes_Å3": {"Ba": 26.7, "Cr": 10.2, "Se": 29.0}}, "structure": {"cell": {"a": 6.524, "b": 12.712, "c": 5.982}, "sites": [["Ba", "4b", 0, 0.1668, 0.25], ["Cr", "4a", 0.5119, 0, 0], ["Se", "4b", 0, 0.6592, 0.25], ["Se", "8c", 0.2589, 0.4129, 0.2549]], "relaxed_in": "r²SCAN+rVV10", "starting_structure": "a calculated one from the Alexandria database"}, "ground_state": {"method": "r²SCAN+rVV10", "program": "our DFT code", "energy_above_hull_meV_per_atom": 58, "magnetic_order": "antiferromagnetic"}, "run_times": {"this_property": ["Our DFT code, r²SCAN+rVV10 single point with Bader charges (20 atoms, 224 k-points, spin-polarised): 2.7 min on 16 vCPUs (AMD EPYC)."]}}